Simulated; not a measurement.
{"formula": "Sr4Ir6O19", "space_group": "I23", "property": "dielectric response", "method": {"name": "PBEsol+U (U = 2.5 eV on Ir) perturbation theory, at 0 K", "program": "dft", "known_error": "In our tests of PBEsol on magnetic insulators, nearly all with a U, the electronic permittivity was typically 17% above the measured one (17 crystals, whose mean errors ran from 5 to 40%), and the static one typically 15% off, mostly too high, and at worst by about 43% (19, many measured at room temperature), but no tested crystal had a moment on a 4d or 5d metal."}, "notes": ["HSE06, or a U, can also open a gap in a crystal that is really a metal, and an insulator's response then doesn't apply to it.", "The remaining notes are on the crystal's structure and ground state.", "Without a U, r²SCAN can turn an insulating oxide or halide with moments into a metal.", "The magnetic orders were compared without spin–orbit coupling, which is strong on Ir, and can change which is lowest.", "r²SCAN can give a metal moments that are too large, or that the real one lacks, and can choose the wrong order."], "caution": "Some of these results are doubtful; see the notes after them.", "structure": {"cell": {"a": 9.273}, "sites": [["Sr", "8c", 0.1488, 0.1488, 0.1488], ["Ir", "12e", 0.1613, 0.5, 0], ["O", "2a", 0, 0, 0], ["O", "12d", 0.3595, 0, 0], ["O", "24f", -0.0039, 0.2918, 0.3397]], "relaxed_in": "r²SCAN", "starting_structure": "a calculated one from the Alexandria database"}, "values": {"static_permittivity": null, "electronic_permittivity": null, "ionic_permittivity": null, "refractive_index": null, "principal_refractive_indices": null, "birefringence": null, "reflectance_below_the_gap": null, "electronic_polarisability_Å3_per_formula_unit": null, "static_permittivity_tensor": null, "electronic_permittivity_tensor": null, "born_charges_e": null, "infrared_active_frequencies_cm-1": null, "permittivity_that_each_adds": null, "other_optical_frequencies_cm-1": null, "highest_polar_longitudinal_frequency_cm-1": null}, "ground_state": {"method": "r²SCAN", "program": "dft", "energy_above_hull_meV_per_atom": 0, "magnetic_order": "antiferromagnetic"}, "notes_on_the_results": {"notes": ["No permittivity is given. In r²SCAN the gap is under 0.3 eV, so the crystal was relaxed again in PBEsol+U, with a U of 2.5 eV on Ir. These results are for that crystal, and the structure that is given is the one from which it began. The new cell is 0.9% smaller. In PBEsol+U the crystal has no gap, so it screens a steady field completely.", "The crystal has no gap in r²SCAN, and a separate run found one of 0.56 eV in HSE06. That gap is without spin–orbit coupling, which could narrow or close it.", "The remaining notes are on the crystal's structure and ground state.", "By the formula's charges, its Ir has four 5d electrons, and in an octahedron spin–orbit coupling usually leaves such an ion with no moment (J = 0). So the real crystal may well have no moments on Ir, and no order of them. In our tests K₂OsBr₆ and Ba₂YIrO₆ kept their moments even with the coupling, though both are really non-magnetic (Warzanowski et al., doi:10.1103/PhysRevB.108.125120, 2023; and Hammerath et al., arXiv:1707.06027, 2017)."]}, "run_times": {"this_property": ["PBEsol+U single point, 7 runs (58 atoms): from 19 s to 77 s (both of those: 3×3×3 k-mesh, spin-polarised) on 16 vCPUs (AMD EPYC), summing to 4.3 min.", "PBEsol+U single point (29 atoms, 6×6×6 k-mesh): 35 s on 4 vCPUs (AMD EPYC).", "PBEsol+U search for the lowest filling of the orbitals (58 atoms, 4 k-points, spin-polarised, light settings): 3.0 min on 16 vCPUs (AMD EPYC).", "PBEsol+U relaxation, 2 runs (58 atoms, 54 k-points, spin-polarised): 2.0 min (11 steps) and 2.0 min (10 steps) on 16 vCPUs (AMD EPYC).", "PBEsol+U single point with band energies (29 atoms, 6×6×6 k-mesh, bands at 35 k-points): 20 s on 16 vCPUs (AMD EPYC).", "Together these used 3.1 vCPU-hours."]}}